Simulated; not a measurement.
{"formula": "HfPd6Te", "space_group": "P4/mmm", "property": "orbital make-up of the electronic states", "method": {"name": "r²SCAN, with Löwdin's projections of the states", "program": "our DFT code", "known_error": "In our tests on 61 crystals, our DFT code and VASP agreed within 0.05 eV on a centre and 1 point on a share nine times in ten, but another choice of orbitals often changes a share by 10 to 60% of itself, and typically moves a centre by 0.1 eV, or by 0.3 for an early metal's d and 0.7 for a metal's p."}, "notes": ["Our DFT code projects the states on free atoms' orbitals, made orthogonal by Löwdin's method, and our own script averages over energy, so counts and shares are approximate.", "A shell's centre is the mean energy of the middle 80% of its filled states, over all its element's atoms, and its marks are the means around their 10% and 90% points. Its count includes its share of the bonds, so a formally empty shell has one too.", "Energies are from the Fermi level, and states are counted down to −12 eV, or −17 for Hf 5d, Te 5s and Te 5p. A shell may have gaps between its marks, so its centre is a mean and needn't be a level. Weight in a distant band can pull a mark far out, and the centre too.", "Densities of states are of both spins, and are converged to about 5%, except beside narrow peaks and in dips. Those at the Fermi level are averaged over about 0.1 eV, so beside a steep edge they take in its tail.", "The rest of the states lies in shells that aren't named, such as most elements' outer s, or in no orbital, as between the atoms. Most metals' empty p shells aren't projected on, so their neighbours' counts and shares take in part of that weight.", "These states are calculated without spin–orbit coupling, which would split Hf 5d and Te 5p."], "values": {"filled_shells": {"Hf 5d": {"electrons_per_atom": 2.7, "centre_eV": -3.34, "lower_mark_eV": -5.3, "upper_mark_eV": -1.0}, "Pd 4d": {"electrons_per_atom": 9.3, "centre_eV": -2.97, "lower_mark_eV": -4.9, "upper_mark_eV": -1.2}, "Te 5s": {"electrons_per_atom": 1.8, "centre_eV": -12.28, "lower_mark_eV": -13.3, "upper_mark_eV": -4.3}, "Te 5p": {"electrons_per_atom": 4.0, "centre_eV": -4.75, "lower_mark_eV": -6.7, "upper_mark_eV": -0.5}}, "states_at_the_fermi_level_per_eV_per_atom": 0.54, "mean_states_per_eV_per_atom_in_ranges_from_the_fermi_level": {"−1.5 to 0 eV": 0.79, "−0.3 to 0 eV": 0.54, "0 to 0.3 eV": 0.48, "0 to 1.5 eV": 0.3}, "shares_at_the_fermi_level_percent": {"Pd 4d": 49, "Te 5p": 26, "Hf 5d": 12, "Te 5s": 1, "the rest": 13}, "states_at_the_fermi_level_per_eV_per_atom_of_its_element": {"Hf 5d": 0.5, "Pd 4d": 0.35, "Te 5s": 0.03, "Te 5p": 1.15}}, "structure": {"cell": {"a": 4.007, "c": 8.14}, "sites": [["Hf", "1a", 0, 0, 0], ["Pd", "1c", 0.5, 0.5, 0], ["Pd", "1d", 0.5, 0.5, 0.5], ["Pd", "4i", 0, 0.5, 0.2374], ["Te", "1b", 0, 0, 0.5]], "relaxed_in": "r²SCAN", "starting_structure": "a calculated one from the Alexandria database"}, "ground_state": {"method": "r²SCAN", "program": "our DFT code", "energy_above_hull_meV_per_atom": 57, "magnetic_order": "none"}, "notes_on_the_results": {"notes": ["Within 1.5 eV of the Fermi level the density of states, per eV and atom and averaged over about 0.1 eV, is highest (1.28) at the lower end of that range. Within 1.5 eV of the Fermi level it is lowest (0.14) at +1.35 eV."]}, "run_times": {"this_property": ["Our DFT code, r²SCAN single point with density of states (8 atoms, 405 k-points, 2,048-point k-mesh for the density of states): 51 s on 4 vCPUs (AMD EPYC)."]}}